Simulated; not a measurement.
{"film": "amorphous In–Zn oxide (In:Zn = 1:1)", "defect": "one added H", "method": "Plane-wave PAW DFT in VASP 6.6.1, with the potentials In_d, Ga_d_GW, Zn, O and H, at 450 eV, in a periodic amorphous cell of about 72 metal atoms, made self-consistent at the one k-point (¼, ¼, ¼). Each run begins with a rough one in PBEsol, which in a charged cell gives a BRMIX warning, as it starts from neutral atoms. Every run is a single point at a structure that r²SCAN relaxed in our DFT code, in a cell that a learned potential had quenched. A defect's structure is a minimum from a search about one site. It needn't be the lowest there, nor its charge the stable one. The cell has one defect for about 100 O, and a uniform background cancels any charge. Its O are matched to the perfect film's by the least movement, which also names any vacant site, and a distance from the defect is from the nearest of that site and its H. r²SCAN and LAK are meta-GGAs, and HSE06 is a screened hybrid. A quadrupole coupling, as NMR sees it, is C_Q = eQV_zz/h, where V_zz is the largest principal value in size of the electric field gradient at the nucleus, with the atoms at rest and no spin. η is that tensor's asymmetry, from 0 to 1, and near 1 the sign of C_Q means little. Q is 2.85783 for ²H, −25.58 for ¹⁷O, 772 for ¹¹⁵In, 107 for ⁷¹Ga and 122 for ⁶⁷Zn, in mb (Pyykkö, Mol. Phys. 116, 1328, 2018), the last good to 8%. The cores are frozen, so their polarisation is left out. The atoms described are any H, any hydroxyl's O, the nearest metal to any H on metal and, where electrons are trapped, the nearby metal or pair of metals whose spheres gain most s electrons in r²SCAN. Beside an H, those must also match the metals that hold the electrons in our DFT code. If that leaves no O or no metal, the most changed one is added, which is that within 4 Å whose 1s level the defect moves most, up or down. In, Ga and Zn count as bonded to O within 2.65, 2.35 and 2.5 Å, and to H within 2.45, 2.2 and 2.25, and H to O within 1.3.", "film's_making": "The film is modelled by 7 cubic, periodic and stoichiometric cells of 162 atoms, with no surface and no hydrogen of their own. A learned potential cooled each from a melt, at 10 K/ps from 1,900 to 700 K, at no pressure. 5 more of this film's cells were dropped for beginning to crystallise. r²SCAN relaxed the cells to zero pressure, though a cube keeps a shear stress of about 1 GPa, and aged them: it put a vacancy (neutral, and +2) or a proton at each O, or a hydride beside each metal atom, relaxed, undid that and relaxed again, and kept any form that was over 0.04 eV lower with no O–O or metal–metal bond. A wider search can still find lower ones. A sputtered or ALD film isn't made so, and its structure may differ.", "known_errors": "Against PySCF's r²SCAN with all electrons in 11 small molecules, the gradients at In, Ga and Zn were on average 10 to 12% too small with the usual potentials, and 2 to 4% with semicore ones, which free the next s and p shells. With either they were about 4% too small at O, and 3% too large at H. In four cells of amorphous InGaZnO₄, semicore potentials raised In's by 10%, Ga's by 9% and Zn's by 4%. No value here is corrected for that. In five defects' cells with the usual potentials, a cutoff of 600 eV or four k-points moved an element's in r²SCAN by under 1% on average. No larger cell was tried, and no second code has repeated a film.", "lab_check": "Against seven measured couplings of Zn, Ga and O in crystalline oxides and hydroxides, r²SCAN's median miss was 20%, which misses our bar of 15%, LAK's 20% and HSE06's 18%. r²SCAN's were 20 to 26% too small at three Ga, 43% at the one Zn, and up to 17% too large at three O. With semicore potentials, which we tried afterwards, its median miss was 18%. We found none at In or H, or in a film.", "series": "Quadrupole couplings: added H atoms in amorphous In–Zn oxide (In:Zn = 1:1)", "cell": {"name": "cell 2, site 75", "atoms_with_no_defect": "In36 Zn36 O90", "side_Å": 12.77, "film's_density_g/cm³": 6.32}, "charge": "−1", "hydrogen_is": "H on metal", "atoms_within_4_Å_of_the_defect_or_described_below,_by_their_numbers_in_this_cell,_xyz_in_Å": "H 162: 0.00 0.00 0.00; In 17: 0.28 1.53 -0.80; In 2: 1.09 -1.02 1.17; O 115: -1.76 -1.15 0.95; In 35: -1.08 -2.17 -1.17; O 84: 0.79 -2.58 -0.27; In 28: -2.72 0.40 -0.18; O 83: 0.60 0.44 2.67; O 114: -1.65 1.59 -1.62; O 96: -0.11 -0.92 -2.68; O 91: 2.81 -0.43 0.05; O 113: 0.45 2.97 0.66; O 131: 1.65 1.36 -2.31; O 161: -2.41 1.60 1.69; In 13: -1.73 -0.05 2.90; O 104: -2.79 -1.00 -1.79; Zn 55: 3.35 0.75 -1.62; In 8: 2.83 -2.27 -1.17; O 142: 1.36 -2.21 2.85; In 12: -1.80 0.12 -3.44; In 20: 1.59 2.44 2.60", "about_this_form": ["This form came from a search for H on metal, which usually isn't the lowest at this charge: in r²SCAN a hydroxyl beside a metal–metal bond is often lower."], "nuclei": [{"nucleus": "²H of atom 162", "is": "an H on metal", "neighbours_(and_how_many_O_each_metal_has)": "In at 1.75 Å (3 O), In at 1.90 Å (4 O); nearest O at 2.31 and 2.71 Å", "C_Q_MHz": {"r²SCAN": 0.074, "LAK": 0.077, "HSE06": 0.076}, "η": {"r²SCAN": 0.32, "LAK": 0.33, "HSE06": 0.32}}, {"nucleus": "¹⁷O of atom 115", "is": "the most changed O within 4 Å", "neighbours_(and_how_many_O_each_metal_has)": "In at 2.15 Å (5 O), In at 2.25 Å (6 O), In at 2.30 Å (5 O), In at 2.44 Å (6 O)", "from_the_defect_Å": 2.31, "in_the_perfect_film": "In at 2.15 Å (5 O), In at 2.17 Å (5 O), In at 2.20 Å (5 O), In at 2.27 Å (6 O)", "moved_from_there_Å": 1.43, "in_the_perfect_film_in_r²SCAN": {"C_Q_MHz": 2.96, "η": 0.77}, "C_Q_MHz": {"r²SCAN": 2.53, "LAK": 2.34, "HSE06": 2.75}, "η": {"r²SCAN": 0.35, "LAK": 0.36, "HSE06": 0.35}}, {"nucleus": "¹¹⁵In of atom 17", "is": "the nearest metal to an H on metal", "neighbours": "O at 2.04, 2.06 and 2.10 Å; H at 1.75 Å; nearest metal Zn at 2.97 Å", "from_the_defect_Å": 1.75, "in_the_perfect_film": "O at 2.05, 2.11, 2.14, 2.15 and 2.57 Å; nearest metal In at 3.11 Å", "moved_from_there_Å": 0.36, "in_the_perfect_film_in_r²SCAN": {"C_Q_MHz": 232, "η": 0.85}, "C_Q_MHz": {"r²SCAN": 147, "LAK": 147, "HSE06": 154}, "η": {"r²SCAN": 0.32, "LAK": 0.33, "HSE06": 0.36}}], "other_atoms_within_4_Å": {"columns": "the atom (and its neighbours), its distance from the defect in Å, C_Q in MHz in the perfect film in r²SCAN, the same here in r²SCAN, LAK and HSE06, and η here in r²SCAN", "rows": ["In 2 (4 O and 1 H, was 5 O) 1.90 256 258 255 271 0.52", "In 35 (6 O) 2.69 127 -149 -148 -156 0.20", "O 84 (In3Zn) 2.71 1.27 1.49 1.39 1.63 0.66", "In 28 (5 O) 2.76 293 -139 -136 -147 0.54", "O 83 (In4) 2.77 1.70 2.02 1.90 2.11 0.52", "O 114 (In3Zn) 2.80 -1.92 2.49 2.41 2.61 0.56", "O 96 (In3, was In4) 2.84 2.74 3.94 3.67 4.16 0.67", "O 91 (In3Zn) 2.85 -2.61 -2.56 -2.37 -2.74 0.93", "O 113 (In3Zn) 3.07 3.38 -3.04 2.90 -3.20 1.00", "O 131 (In2Zn2) 3.15 -2.57 -3.23 -3.10 -3.44 0.67", "O 161 (In4) 3.35 -2.08 1.33 1.24 -1.39 0.92", "In 13 (6 O, was 5 O) 3.38 225 306 305 320 0.63", "O 104 (In3Zn) 3.46 -0.99 -1.31 -1.24 -1.33 0.57", "Zn 55 (4 O) 3.80 30.6 -26.6 -27.0 -27.8 0.94", "In 8 (6 O) 3.81 228 244 241 255 0.25", "O 142 (In4) 3.85 1.57 -1.48 -1.33 -1.62 0.78", "In 12 (6 O) 3.89 -222 258 256 272 0.95", "In 20 (6 O) 3.90 -205 -179 -178 -190 0.33"]}, "run_times": ["r²SCAN ground state, with core levels and field gradients, in VASP, 2 runs (162 to 163 atoms): 572 to 1,083 s each on 16 vCPUs (AMD EPYC, Intel Xeon).", "LAK ground state, with core levels and field gradients, in VASP (163 atoms): 654 s on 16 vCPUs (Intel Xeon).", "HSE06 ground state, with core levels and field gradients, in VASP (163 atoms): 2,787 s on 16 vCPUs (AMD EPYC)."]}